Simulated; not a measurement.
{"formula": "CaLa3Ag2", "space_group": "Pmc2_1", "property": "orbital make-up of the electronic states", "method": {"name": "r²SCAN, with Löwdin's projections of the states", "program": "our DFT code", "known_error": "In our tests on 61 crystals, our DFT code and VASP agreed within 0.05 eV on a centre and 1 point on a share nine times in ten, but another choice of orbitals often changes a share by 10 to 60% of itself, and typically moves a centre by 0.1 eV, or by 0.3 for an early metal's d and 0.7 for a metal's p."}, "notes": ["Our DFT code projects the states on free atoms' orbitals, made orthogonal by Löwdin's method, and our own script averages over energy, so counts and shares are approximate.", "A shell's centre is the mean energy of the middle 80% of its filled states, over all its element's atoms, and its marks are the means around their 10% and 90% points. Its count includes its share of the bonds, so a formally empty shell has one too.", "Energies are from the Fermi level, and states are counted down to −12 eV, or −17 for La 5d. A shell may have gaps between its marks, so its centre is a mean and needn't be a level. Weight in a distant band can pull a mark far out, and the centre too.", "Densities of states are of both spins, and are converged to about 5%, except beside narrow peaks and in dips. Those at the Fermi level are averaged over about 0.1 eV, so beside a steep edge they take in its tail.", "The rest of the states lies in shells that aren't named, such as most elements' outer s, or in no orbital, as between the atoms. Most metals' empty p shells aren't projected on, so their neighbours' counts and shares take in part of that weight.", "The empty d shell of Ca is projected on for the shares, and not for the counts.", "The d shells of Ca and La are wide enough to take in part of the neighbours' states, so their weight in the filled states and at the Fermi level can be too high.", "The f shell of La is empty in the free atom, so its count is mixed in from other states, and its weight in the filled states and at the Fermi level depends much on the projection."], "structure": {"cell": {"a": 5.266, "b": 9.552, "c": 7.432}, "sites": [["Ca", "2a", 0, 0.067, 0], ["La", "2a", 0, 0.3377, 0.3586], ["La", "2b", 0.5, 0.1736, 0.6659], ["La", "2b", 0.5, 0.4228, 0.0218], ["Ag", "2a", 0, 0.3455, 0.7745], ["Ag", "2b", 0.5, 0.1438, 0.2532]], "relaxed_in": "r²SCAN", "starting_structure": "a calculated one from the Alexandria database"}, "values": {"filled_shells": {"La 5d": {"electrons_per_atom": 2.4, "centre_eV": -1.18, "lower_mark_eV": -3.8, "upper_mark_eV": -0.2}, "La 4f": {"electrons_per_atom": 0.1, "centre_eV": -1.18, "lower_mark_eV": -5.0, "upper_mark_eV": -0.1}, "Ag 4d": {"electrons_per_atom": 9.7, "centre_eV": -5.11, "lower_mark_eV": -5.2, "upper_mark_eV": -5.0}}, "states_at_the_fermi_level_per_eV_per_atom": 1.08, "mean_states_per_eV_per_atom_in_ranges_from_the_fermi_level": {"−1.5 to 0 eV": 0.85, "−0.3 to 0 eV": 1.0, "0 to 0.3 eV": 1.09, "0 to 1.5 eV": 1.38}, "shares_at_the_fermi_level_percent": {"La 5d": 62, "Ca 3d": 11, "La 4f": 7, "Ag 4d": 2, "the rest": 18}, "states_at_the_fermi_level_per_eV_per_atom_of_its_element": {"Ca 3d": 0.73, "La 5d": 1.35, "La 4f": 0.15, "Ag 4d": 0.059}}, "ground_state": {"method": "r²SCAN", "program": "our DFT code", "energy_above_hull_meV_per_atom": 23, "magnetic_order": "none"}, "notes_on_the_results": {"notes": ["Within 1.5 eV of the Fermi level the density of states, per eV and atom and averaged over about 0.1 eV, is highest (2.64) at the upper end of that range. Within 1.5 eV of the Fermi level it is lowest (0.63) at −1.45 eV."]}, "run_times": {"this_property": ["Our DFT code, r²SCAN single point with density of states, 2 runs (12 atoms, 140 k-points, 819-point k-mesh for the density of states): 69 s to 2.1 min each on 16 vCPUs.", "Of these, the runs added for the analysis of the shells (methods run: r²SCAN) used 18 vCPU-minutes.", "Of these, the runs added for the analysis of the Fermi level (methods run: r²SCAN) used 33 vCPU-minutes.", "A calculation may also rest on runs that weren't added for it."]}}